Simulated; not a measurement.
{"formula": "PbZnCl4", "space_group": "I4_1/amd", "property": "refractive index and optical absorption", "method": {"name": "r²SCAN with spin–orbit coupling, by independent particles, with the shift that would give HSE06's gap without the coupling, and without excitons, local fields or phonons", "program": "dft", "known_error": "In our tests it missed 15 measured gaps of compounds of Tl, Pb or Bi by 0.4 eV on average, mostly too low, and eight refractive indices were 4% too high."}, "notes": ["Each transition is smeared by 0.1 eV, which limits how well an onset is placed.", "In our tests on five halides of Tl or Pb, HSE06's gap with the coupling was 0.4 to 1.0 eV narrower than the measured one.", "The remaining notes are on the crystal's structure and ground state.", "Without spin–orbit coupling, the gap in r²SCAN+rVV10 of a halide of Tl or Pb is typically about 10% too narrow.", "With spin–orbit coupling a gap in r²SCAN+rVV10 is usually too narrow, so it needn't be nearer the real one than the gap without."], "values": {"refractive_index_at_long_wavelengths": 1.93, "electronic_permittivity": 3.73, "refractive_index_at_589_nm": 2.0, "birefringence_at_long_wavelengths": 0.01, "birefringence_at_589_nm": 0.003, "abbe_number": 19, "onset_of_direct_absorption_at_1_per_μm_eV": 4.36, "onset_above_band_gap_eV": 0.14, "onset_of_direct_absorption_at_10_per_μm_eV": 4.41, "direct_absorption_at_589_nm_per_μm": 0, "efficiency_of_an_ideal_solar_cell_0.5_μm_thick_by_direct_absorption_percent": 0.0}, "structure": {"origin_choice": 2, "cell": {"a": 9.17, "c": 8.068}, "sites": [["Pb", "4a", 0, 0.75, 0.125], ["Zn", "4b", 0, 0.25, 0.375], ["Cl", "16h", 0, 0.0644, 0.1917]], "relaxed_in": "r²SCAN+rVV10", "starting_structure": "a calculated one from the Alexandria database"}, "ground_state": {"method": "r²SCAN+rVV10", "program": "dft", "energy_above_hull_meV_per_atom": 41, "magnetic_order": "none"}, "notes_on_the_results": {"notes": ["Every transition is moved up by 0.62 eV, which without the coupling would make the least direct gap 5.10 eV, as in HSE06. The coupling narrows r²SCAN's least direct gap by 0.74 eV, to 3.74 eV, which the shift makes 4.36 eV. It narrows r²SCAN's band gap by 0.80 eV, and the same change turns the 5.02 eV in HSE06 into 4.22 eV.", "All polarisations reach 1 per μm together, at 4.36 eV.", "Up to 11 eV, the mean ε₂, smoothed by 0.1 eV, has peaks of 4.7 at 4.9 eV and 4.2 at 6.5 eV.", "Without the coupling, by the same functional and shift, absorption would reach 1 per μm at 5.10 eV, which is 0.08 eV above its band gap of 5.02 eV; the spread between polarisations would be 0.09 eV; the index at 589 nm would be 1.95; the Abbe number would be 24.2; a film's efficiency would be 0.0%."]}, "run_times": {"this_property": ["r²SCAN single point, 2 runs (12 atoms): 4 s (3×3×3 k-mesh) and 7 s (5×5×5 k-mesh) on 4 vCPUs (AMD EPYC).", "r²SCAN single point with band energies, 5 runs (12 atoms, 3×3×3 k-mesh): from 5 s (bands at 17 k-points) to 12 s (bands at 48 k-points) on 4 vCPUs (AMD EPYC), summing to 43 s.", "r²SCAN single point with band energies (12 atoms, 3×3×3 k-mesh, bands at 69 k-points): 10 s on 16 vCPUs (Intel Xeon).", "HSE06 single point with band energies (12 atoms, 3×3×3 k-mesh, bands at 7 k-points): 21 s on 16 vCPUs (Intel Xeon).", "r²SCAN+SOC single point with band energies (12 atoms, 3×3×3 k-mesh, with a search for the band edges over many further k-points): 9 s on 16 vCPUs (Intel Xeon).", "r²SCAN+SOC single point with independent-particle optics (12 atoms, 4×4×4 k-mesh, 16×16×16 k-mesh for the optics, 230 bands): 13 min on 16 vCPUs (Intel Xeon).", "r²SCAN single point with independent-particle optics (12 atoms, 4×4×4 k-mesh, 16×16×16 k-mesh for the optics, 115 bands): 83 s on 16 vCPUs (Intel Xeon).", "r²SCAN single point with independent-particle optics (12 atoms, 45 k-points, 115 bands, k·p interpolation between the k-points): 24 s on 4 vCPUs (AMD EPYC).", "Together these used 4.1 vCPU-hours."]}}